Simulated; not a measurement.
{"formula": "ZrN", "space_group": "Fm-3m", "property": "dilute substitutional solute", "of": {"solute": "La", "on_the_site_of": "Zr"}, "method": {"name": "r²SCAN supercell, relaxed in a fixed cell and corrected for its strain", "program": "dft", "known_error": "In pure non-magnetic metals, plain r²SCAN missed 22 measured heats of solution by 0.13 eV on average and up to 0.5, 32 changes of volume by 0.6 Å³ and up to 3.8, with transition metals' the worst, and 18 bindings with a vacancy by 0.07 eV and up to 0.2, and all three heats at saturation were 0.3 to 0.7 eV too high; no compound was checked."}, "notes": ["One atom of La took the place of one of Zr in a supercell of 54 atoms that repeats every 9.7 Å, and the atoms were relaxed in the fixed cell.", "No site between the atoms was calculated. Each relaxation kept its starting symmetry, so a lower form with less would have been missed. Zero-point motion and the entropy of vibrations are left out.", "In a compound the vacancy that binds most strongly may be a rare one, and the commonest may bind much less, or be repelled.", "The remaining notes are on the crystal's structure and ground state.", "A real form can lie above another if it is made at high pressure or temperature. DFT can also misrank two forms, as r²SCAN puts rutile above anatase, and hcp Co above bcc."], "caution": "Some of these results are doubtful; see the notes after them.", "structure": {"cell": {"a": 4.586}, "sites": [["Zr", "4a", 0, 0, 0], ["N", "4b", 0.5, 0.5, 0.5]], "relaxed_in": "r²SCAN", "starting_structure": "a measured one from the Crystallography Open Database"}, "values": {"replaces": "Zr", "heat_of_solution_from_its_element_eV": -0.73, "chemical_potential_of_the_replaced_atom_for_that_heat_from_its_element_eV": -2.72, "heat_of_solution_at_saturation_eV": 1.28, "change_of_volume_Å3_per_solute_atom": 10.8, "strongest_binding_with_a_neighbouring_vacancy_eV": 0.05, "that_vacancy_is_of": "N"}, "ground_state": {"method": "r²SCAN", "program": "dft", "energy_above_hull_meV_per_atom": 16, "magnetic_order": "none"}, "notes_on_the_results": {"notes": ["Its heat of solution on Zr is −0.73 eV, counted from double hcp La (space group P6_3/mmc), so dissolving it gives off heat. That is for the growth of the host that favours the solute most, with a chemical potential, counted from the element at 0 K, of −2.72 eV for Zr, in equilibrium with solid Zr₇N₈ from OQMD. At saturation the heat on Zr is 1.28 eV, with chemical potentials, counted from the elements at 0 K, of 0.00 eV for La and −0.71 eV for Zr, in equilibrium with solid LaZrN₂ from Alexandria. The higher that is, the less dissolves there. The other elements' sites weren't calculated, and may be cheaper.", "Relaxing moves the nearest atoms: 6 N by 0.14 Å outwards on average. By the cell's stress and the host's bulk modulus, each atom of La would swell the crystal by 10.8 Å³, or 90% of a mean atom's volume. For the fixed cell's strain, 0.10 eV has been taken off its energy there. For so large a misfit, larger cells changed the heats by up to 0.2 eV in our tests. No moment was put on the solute.", "Its binding energy with a vacancy of N at 2.29 Å is 0.05 eV, so they attract. There the La moves 0.09 Å towards the empty site. With other neighbours it is 0.04 eV for Zr at 3.24 Å. Each is counted from the solute and the vacancy in cells of their own, with every cell corrected for its strain.", "The remaining notes are on the crystal's structure and ground state.", "The crystal lies 16 meV per atom above another structure of this formula, one from our own calculations in space group P6_3/mmc."]}, "run_times": {"this_property": ["Choice of a supercell: 4 s on 16 vCPUs (AMD EPYC).", "r²SCAN single point, 3 runs (2 atoms, 18×18×18 k-mesh): 5 s each on 4 vCPUs (AMD EPYC), summing to 15 s.", "r²SCAN single point, 10 runs: from 12 s (53 atoms, 3×3×3 k-mesh, spin-polarised) to 94 s (53 atoms, 6×6×6 k-mesh) on 16 vCPUs (AMD EPYC), summing to 5.2 min.", "r²SCAN relaxation in a fixed cell, 10 runs (3×3×3 k-mesh): from 7 s (54 atoms, 4 steps) to 40 s (53 atoms, 7 steps) on 16 vCPUs, summing to 3.0 min.", "Together these used 2.2 vCPU-hours.", "Its runs, timed or not, include those on the perfect crystal, but not any shared ones behind its elements' energies and its competing phases."]}}